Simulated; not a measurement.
{"formula": "Ca2IrZn3Ge4", "space_group": "P-4m2", "property": "optical response and colour of a metal", "method": {"name": "r²SCAN", "program": "dft", "known_error": "In our tests on 21 metals, its reflectance near 633 nm missed the measured one by 4 percentage points in the median, but by 19 to 28 in copper, TiN and AuAl₂, and in an earlier test by 38 in VN."}, "notes": ["The spectrum is that of independent particles, without local fields or spin–orbit coupling. The free electrons' damping isn't calculated, but taken as 0.1 eV. The transitions between bands are smeared by 0.1 eV, and their lifetimes, which would smooth peaks and dips, are left out.", "A reflectance is a flat surface's at normal incidence, and the colour is that of its mirror reflection in daylight. They and ε are means over polarisations. The film is free-standing and has that mean ε, and the sunlight is AM1.5G. The sphere is far smaller than the wavelength, and a value for a range is a mean over photon energy. The dip is the lowest clear local minimum from 390 to 750 nm, and its place is only rough.", "The lowest plasmon is taken as the first energy at which ε₁ rises through zero with an ε₂ under 2, or under 5 if that zero is sharp. The strongest peak of energy loss can lie far higher. Over 8 eV ε₁ often grazes zero, so the plasmon can be many eV wide, and another zero could have counted. Its energy hasn't been tested against measurement."], "values": {"unscreened_plasma_energy_of_free_electrons_eV": 5.01, "least_unscreened_plasma_energy_over_polarisations_eV": 3.5, "polarisation_of_plasmon_and_onset": "across c", "lowest_plasmon_eV": 14.81, "interband_onset_eV": null, "reflectance_percent": {"450 nm": 53, "550 nm": 49, "633 nm": 58, "650 nm": 60}, "permittivity_at_633_nm": {"ε1": -2.9, "ε2": 11}, "dip_in_reflectance": {"wavelength_nm": 530, "reflectance_percent": 48}, "interband_ε2": {"0.5 eV": 63, "0.75 eV": 38, "1 eV": 36, "1.25 eV": 29, "1.5 eV": 17, "2 eV": 11, "3 eV": 13, "5 eV": 9.0}, "plasmonic_quality_−ε1/ε2_at_633_nm": 0.26, "colour_CIELAB": {"L*": 77, "a*": 6, "b*": -1, "C*": 6}, "sunlight_absorbed_by_an_opaque_piece_percent": 37, "daylight_through_a_10_nm_film_percent": 33, "width_of_hyperbolic_range_eV": 0.0, "absorption_of_a_small_sphere_in_water_um2_per_um3": {"400 to 700 nm": 18, "700 to 1350 nm": 5.0}, "mean_interband_ε2_from_800_to_2500_nm": 34}, "structure": {"cell": {"a": 4.188, "c": 10.631}, "sites": [["Ca", "2g", 0, 0.5, 0.243], ["Ir", "1a", 0, 0, 0], ["Zn", "1b", 0.5, 0.5, 0], ["Zn", "2g", 0, 0.5, 0.6387], ["Ge", "1c", 0.5, 0.5, 0.5], ["Ge", "1d", 0, 0, 0.5], ["Ge", "2g", 0, 0.5, 0.8688]], "relaxed_in": "r²SCAN", "starting_structure": "a calculated one from the Alexandria database"}, "ground_state": {"method": "r²SCAN", "program": "dft", "energy_above_hull_meV_per_atom": 95, "magnetic_order": "none"}, "notes_on_the_results": {"notes": ["The free electrons' plasma energy is 5.01 eV (5.6 across c and 3.5 along c). The plasmon is given for light polarised across c, where the crystal conducts best. That polarisation's ε₁ first rises through zero at 3.99 eV, but with an ε₂ of 8.6 that is too damped to count as a plasmon. The lowest zero that is sharp, or has little loss, is the plasmon at 14.81 eV.", "Up to 8 eV, the mean ε₂ of the transitions between bands has local peaks of 15 at 2.6 eV and 12 at 4.3 eV. For light polarised across c, the ε₂ of the transitions between bands is already over 1 at 0.3 eV, the lowest energy that is looked at, so no onset is given. A clear window, in which it stays under 1 just above the plasmon, is looked for only where the plasmon lies under 5 eV.", "At 633 nm, by axis, ε is −8.6 + 9.6i across c and 8.3 + 15i along c. Depending on the polarisation, it reflects 65% across c and 43% along c, a contrast of 22 points.", "Between 0.5 and 5 eV, a small sphere of it in water absorbs with its most prominent peak at 3.54 eV, where its cross-section for each volume is 46 μm² per μm³ and ε is −2.6 + 7.1i for the polarisation that absorbs most. By 5 eV that cross-section has risen further, to 64. The sphere's plasmon needs ε₁ near −3.5 and a small ε₂.", "From 1.41 eV to 3.32 eV, ε₁ is negative for one polarisation and positive for another, and that is the widest of several such stretches. But to count as hyperbolic it has to be larger in size than ε₂ in both, and no such range is 0.05 eV wide. Within that stretch it comes nearest at 1.88 eV, where ε is −11 + 9.8i across c and 8.0 + 13i along c."]}, "run_times": {"this_property": ["r²SCAN single point with independent-particle optics (10 atoms, 324 k-points, 162-point k-mesh for the optics, 136 bands, k·p interpolation between the k-points): 1.7 min on 4 vCPUs (AMD EPYC)."]}}